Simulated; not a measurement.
{"formula": "Sr2NiWO6", "space_group": "I4/m", "property": "magnetic ground state among collinear orders", "method": {"name": "r²SCAN+U (U = 2.4 eV on Ni and 3 eV on W)", "program": "dft", "known_error": "On oxides and halides with a U in our tests, it told rightly whether a magnet has a net moment or is an antiferromagnet in 158 of 184, missed measured ordered moments by 0.3 μB on average, and gave an order to 10 of 11 that really have none."}, "notes": ["The moments are spins alone, and a site's is that within a sphere whose radius is about 0.4 of its atom's shortest bond.", "A label such as O2 counts that element's sites, in the structure's order.", "The values with spin–orbit coupling rest on a further run, with no atom moved and the spins started along c. All the others leave it out.", "In our tests on oxides of divalent Mn or Ni, the gap in r²SCAN with a U was mostly too narrow, by up to 1.8 eV."], "caution": "Some of these results are doubtful; see the notes after them.", "structure": {"cell": {"a": 5.555, "c": 7.968}, "sites": [["Sr", "4d", 0, 0.5, 0.25], ["Ni", "2a", 0, 0, 0], ["W", "2b", 0, 0, 0.5], ["O", "4e", 0, 0, 0.2591], ["O", "8h", 0.222, 0.2962, 0]], "relaxed_in": "r²SCAN+U (U = 2.4 eV on Ni and 3 eV on W)", "starting_structure": "a measured one from the Crystallography Open Database"}, "values": {"magnetic_order": "antiferromagnetic", "kind_of_order_is_decided_in_this_method": true, "net_moment_μB_per_formula_unit": 0.0, "site_moments_μB": {"Ni": [1.71, -1.71], "O2": [0.03, -0.03]}, "with_spin_orbit": {"sizes_of_spin_moments_μB": {"Ni": 1.71}}, "without_it_on_the_same_k_points": {"sizes_of_spin_moments_μB": {"Ni": 1.71}}, "list_of_orders": [{"order": "the ground state's order (spins opposed in half of the Ni–Ni pairs at 5.55 Å and half at 5.59 Å)", "energy_meV_per_magnetic_atom": -13.0}, {"order": "spins opposed in all of the Ni–Ni pairs at 5.55 Å and half at 5.59 Å", "energy_meV_per_magnetic_atom": -1.1}, {"order": "spins opposed in none of the Ni–Ni pairs at 5.55 Å and all at 5.59 Å", "energy_meV_per_magnetic_atom": -0.4}, {"order": "parallel spins", "energy_meV_per_magnetic_atom": 0}]}, "measured": ["The measured magnetic order is antiferromagnetic, collinear, of type II, k = (1/2, 0, 1/2), at 1.5 K, by neutron diffraction, on a powder (Su et al., arXiv:2303.14370, 2023).", "The measured ordered moment of its Ni atoms is 1.9 ± 0.2 μB, at 1.5 K, by neutron diffraction, on a powder (Su et al., arXiv:2303.14370, 2023).", "A real order can be non-collinear, or repeat over a longer distance than any of the few arrangements that are calculated.", "An ordered moment that is measured by neutrons includes the orbital part, and in an antiferromagnet is lowered by zero-point fluctuations of the spins, while a calculated one is the spin within a sphere."], "ground_state": {"method": "r²SCAN+U", "program": "dft", "energy_above_hull_meV_per_atom": 0}, "notes_on_the_results": {"notes": ["By their coarse meshes of k-points, the list's energies can be several meV off.", "Spins are opposed in half of the Ni–Ni pairs at 5.55 Å and in half at 5.59 Å. The spins form alternating (101) layers, 4.6 Å apart.", "This is the lowest state found from five collinear starts. The list's distances and energies, per Ni, are from rougher runs with fewer k-points, on the structure relaxed from parallel spins. With the full k-points, and relaxed only where that promised a gain, this state lies 13.1 meV per Ni below parallel spins. The list leaves out the state without moments, which lies at +2445."]}}